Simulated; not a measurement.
{"property": "formation energy and charge levels of a defect in a 2D semiconductor or insulator", "host": "monolayer WS₂ (2H) under 2% biaxial compression", "formula": "WS2", "defect": "S on a site of W", "symbol": "S_W", "series": ["Atoms on a site of W, in monolayer WS₂ under 2% biaxial compression, with what is put in changing", "S_W in monolayer WS₂, with the biaxial strain changing"], "method": "Plane-wave PAW DFT in our DFT code, on a free-standing monolayer that repeats only in its plane, with no symmetry and no vibrations. r²SCAN+rVV10 made 75 rough relaxations in a cell of 48 sites at one k-point, from different sites, remade bonds, random moves and net spins, and from the lowest neutral shapes among 120 relaxations in the learned potential PET-MAD and in another. r²SCAN+rVV10 relaxed the lowest few at each charge in the main cell of 108 sites at Γ, and HSE06, which has no dispersion here, relaxed the lowest few of those, and each charge's shape at the next. r²SCAN+rVV10 also tried HSE06's lowest. rev-vdW-DF2 relaxed only r²SCAN+rVV10's lowest, or failing that HSE06's. Each of these three functionals has its own lattice, which is strained and held. Forces were brought under 0.025 eV/Å. The charges from −2 to +2 were tried. The screened hybrid is a single point on HSE06's structure. It is r²SCAN with a share of exact exchange that follows the sheet's calculated screening, from 7% at short range to 100% at long range. Spin–orbit coupling is only in the values that name it, which are single points with any moment along the normal. Each listed charge's lowest state in the main cell was tested by our DFT code's search for lower electronic states. A charged cell is corrected to a lone defect by our own form of the dielectric-slab correction (after Komsa and others, Phys. Rev. X 4, 031044), with r²SCAN+rVV10's static polarisabilities and the far atoms' potentials.", "lab_check_and_known_error": "This kind missed its lab check for levels, sites and ionisation energies, and passed it for the type of doping. The levels were measured by tunnelling in Mo and W dichalcogenides on substrates, while these sheets are free, and are themselves uncertain by 0.1 to 0.35 eV. With spin–orbit shifts added, HSE06's one-electron levels missed 21 measured depths by 0.30 eV on average (14% of the gap, against a mark of 10%), mostly by being shallower, and ordered 87% of clearly different pairs rightly. Its charge transition levels missed 12 by 0.29 eV (15%), the screened hybrid's by 0.27 (14%), and both ordered only 55% rightly. HSE06 had the measured type of doping in 24 of 26 cases, and the site, shape or spin in 10 of 14, some of them measured on thicker crystals, and two hosts' ionisation energies missed by 3% on average. Before doubtful measurements were set aside those were 25 of 29, 10 of 15 and, for three hosts, 6%. No formation energy was checked against a measurement. In r²SCAN+rVV10, and mostly in Mo and W dichalcogenides, a cell about twice as large moved formation energies and levels by 0.02 eV on average (under 1% of the mean energy or gap), though a shallow carrier's can move by 0.2. In that functional VASP repeated 49 formation energies to 0.02 eV on average (0.7% of their mean size), and 99 levels to under 0.01 eV (0.3% of the gap). In 59 cases from across this kind, a search with three times the starts found an HSE06 state that was over 0.1 eV lower (4% of a typical gap) at 10 of 195 charges, by up to 0.85 eV, though at none in a Mo or W dichalcogenide.", "definitions": "A defect counts as named while its guests stay near their sites and no other atom leaves its own by most of a bond. Other defects of the same atoms, such as swaps, weren't searched in full. Charge transition levels are thermodynamic, between the lowest shapes and spins found at each charge, and include the weakly screened energy of charging a sheet in vacuum. Of the band gaps, only the screened hybrid's and G₀W₀'s have that energy too, so a level just beyond another method's edge (a negative depth) can be inside a free sheet's gap. The screened hybrid's depths can be a few tenths of an eV too large, as its gap is mostly wider than G₀W₀'s and lacks spin–orbit coupling. A substrate or a dielectric would narrow the gap, and make donors and acceptors shallower. A carrier spreads over the cell if its mean weight on the outer half of the atoms is over 60% of that on all. A charge that is only such a carrier isn't counted, and a method that doesn't hold a charge has no value for its levels. A defect that is positive at mid-gap acts as a donor, and one that is negative as an acceptor, while a neutral one may still be a deep trap. There two charges are given where a level lies within 0.1 eV, and a neutral defect's spread carrier counts as given up. The screening length is 2π times the in-plane polarisability. One-electron levels are Kohn–Sham eigenvalues above that method's valence band, aligned by the far atoms with no charge correction. They're among the ten bands on either side of the last filled one, less those that spread over the cell. Without spin or spin–orbit coupling each holds two electrons. HSE06's solid reservoirs have r²SCAN+rVV10's cells, which are scaled to its own minimum unless they hold layers, chains or molecules. In a limit that is rich in one of the host's elements, the monolayer sets the other's, and no further compound is considered. A method in which the monolayer is unstable against its elements has no such limits. Heights count from the bent sheet, and nearest atoms are in Å from the defect's middle, with z along the normal. Moments are Hirshfeld's. A small v is a vacancy.", "notes": ["S_W(-2) fits the model of its charge poorly, so its correction is less sure.", "In HSE06 the level to the charge +2 lies well inside the valence band, and isn't listed.", "In the screened hybrid the charge -2 is stable over less than 0.15 eV, which is within the method's error."], "host_values": {"lattice_constants_Å": {"HSE06": [3.096], "r²SCAN+rVV10": [3.107], "rev-vdW-DF2": [3.11]}, "bonds_in_HSE06_Å": {"W–S": [2.39]}, "band_gap_eV": {"HSE06": 2.55, "screened hybrid": 3.12, "r²SCAN+rVV10": 2.11, "rev-vdW-DF2": 1.87, "r²SCAN+rVV10 with spin–orbit coupling": 1.76}, "valence_band_from_the_vacuum_eV": {"HSE06": -6.03, "screened hybrid": -6.36, "r²SCAN+rVV10": -5.87, "rev-vdW-DF2": -5.84, "r²SCAN+rVV10 with spin–orbit coupling": -5.65}, "static_screening_length_in_r²SCAN+rVV10_Å": 36.9, "formation_energy_eV_per_formula_unit": {"HSE06": -2.7, "r²SCAN+rVV10": -2.5, "rev-vdW-DF2": -2.45}}, "formation_energy_when_neutral_eV": {"from α-S and bcc W": {"HSE06": 7.43, "r²SCAN+rVV10": 6.8, "rev-vdW-DF2": 6.35}, "W-rich": {"HSE06": 8.78, "r²SCAN+rVV10": 8.06, "rev-vdW-DF2": 7.58}, "S-rich": {"HSE06": 4.73, "r²SCAN+rVV10": 4.3, "rev-vdW-DF2": 3.9}}, "charge_with_the_Fermi_level_at_mid_gap": {"HSE06": "0", "screened hybrid": "0", "r²SCAN+rVV10": "0", "rev-vdW-DF2": "0"}, "charges_stable_within_the_gap": {"HSE06": [1, 0, -1], "screened hybrid": [1, 0, -1, -2]}, "charge_transition_levels": [{"transition": "(+1/0)", "from_the_vacuum_eV": {"HSE06": -5.79, "screened hybrid": -5.81, "r²SCAN+rVV10": -5.81, "rev-vdW-DF2": -5.9, "r²SCAN+rVV10 with spin–orbit coupling": -5.78}, "above_the_valence_band_eV": {"HSE06": 0.24, "screened hybrid": 0.55, "r²SCAN+rVV10": 0.06, "rev-vdW-DF2": -0.05, "r²SCAN+rVV10 with spin–orbit coupling": -0.12}, "below_the_conduction_band_eV": {"HSE06": 2.31, "screened hybrid": 2.57, "r²SCAN+rVV10": 2.05, "rev-vdW-DF2": 1.93, "r²SCAN+rVV10 with spin–orbit coupling": 1.88}}, {"transition": "(0/-1)", "from_the_vacuum_eV": {"HSE06": -4.5, "screened hybrid": -4.52, "r²SCAN+rVV10": -4.48, "rev-vdW-DF2": -4.52, "r²SCAN+rVV10 with spin–orbit coupling": -4.47}, "above_the_valence_band_eV": {"HSE06": 1.54, "screened hybrid": 1.84, "r²SCAN+rVV10": 1.38, "rev-vdW-DF2": 1.33, "r²SCAN+rVV10 with spin–orbit coupling": 1.18}, "below_the_conduction_band_eV": {"HSE06": 1.01, "screened hybrid": 1.28, "r²SCAN+rVV10": 0.72, "rev-vdW-DF2": 0.55, "r²SCAN+rVV10 with spin–orbit coupling": 0.58}}, {"transition": "(-1/-2)", "from_the_vacuum_eV": {"HSE06": -3.3, "screened hybrid": -3.31, "r²SCAN+rVV10": -3.32, "rev-vdW-DF2": -3.43, "r²SCAN+rVV10 with spin–orbit coupling": -3.32}, "above_the_valence_band_eV": {"HSE06": 2.74, "screened hybrid": 3.05, "r²SCAN+rVV10": 2.55, "rev-vdW-DF2": 2.41, "r²SCAN+rVV10 with spin–orbit coupling": 2.34}, "below_the_conduction_band_eV": {"HSE06": -0.19, "screened hybrid": 0.07, "r²SCAN+rVV10": -0.44, "rev-vdW-DF2": -0.54, "r²SCAN+rVV10 with spin–orbit coupling": -0.58}}], "agreement_of_the_methods": "HSE06, r²SCAN+rVV10 and rev-vdW-DF2 agree on the sign of the formation energy from the elements, and span 1.08 eV, or 15% of the largest. HSE06, screened hybrid, r²SCAN+rVV10 and rev-vdW-DF2 agree on its charge at mid-gap. From the vacuum, the 4 functionals' (+1/0) levels span 0.11 eV, or 4% of HSE06's gap. From the vacuum, the 4 functionals' (0/-1) levels span 0.04 eV, or 2% of HSE06's gap. From the vacuum, the 4 functionals' (-1/-2) levels span 0.13 eV, or 5% of HSE06's gap.", "states": [{"charge": 1, "method": "HSE06", "net_spin_μB": 1, "structure": "One S lies 0.70 Å sideways from a site of W, with 4 S at 2.27 Å and 2 W at 2.58 Å. From it, that site's other neighbours are 2 S at 3.00 Å.", "largest_moments_μB": ["W 0.20", "W 0.20", "W 0.17", "W 0.16"], "Bader_charges_e": ["S +0.09"], "one_electron_levels_in_the_gap_eV": {"HSE06": ["0.19: up, filled, 67% on W, 33% on S", "1.03: up, empty, 55% on S, 45% on W", "2.20: up, empty, 51% on W, 49% on S", "2.37: up, empty, 53% on S, 47% on W", "0.81: down, empty, 65% on W, 35% on S", "1.37: down, empty, 51% on W, 50% on S", "2.30: down, empty, 54% on S, 46% on W", "2.39: down, empty, 52% on S, 48% on W"], "r²SCAN+rVV10 with spin–orbit coupling": ["0.04: filled", "0.29: empty", "0.55: empty", "0.76: empty", "1.54: empty", "1.59: empty"]}, "charge_correction_eV": 0.8, "nearest_atoms": ["S 0.00 0.00 0.01", "S 0.99 -1.30 1.57", "S -0.63 1.51 1.57", "S 0.99 -1.30 -1.57", "S -0.63 1.51 -1.57", "S -2.23 -1.29 1.55", "S -2.23 -1.29 -1.55", "W 2.55 -0.35 0.00", "W 0.97 2.39 0.00", "W -3.75 -0.41 0.00", "W -2.23 -3.04 0.00", "W -2.17 2.41 0.00", "W 0.99 -3.09 0.00", "S 2.50 1.45 1.59", "S 2.50 1.45 -1.59"]}, {"charge": 0, "method": "HSE06", "net_spin_μB": 0, "structure": "One S lies 0.73 Å sideways from a site of W, with 4 S at 2.26 Å and 2 W at 2.56 Å. From it, that site's other neighbours are 2 S at 2.99 Å.", "Bader_charges_e": ["S +0.09"], "one_electron_levels_in_the_gap_eV": {"HSE06": ["0.42: filled, 66% on W, 34% on S", "1.33: empty, 52% on S, 48% on W", "2.30: empty, 53% on S, 47% on W"], "r²SCAN+rVV10 with spin–orbit coupling": ["0.20 (×2): filled", "0.80 (×2): empty", "1.60 (×2): empty"]}, "nearest_atoms": ["S 0.00 0.00 0.00", "S 0.97 -1.31 1.57", "S 0.97 -1.31 -1.57", "S -0.65 1.50 1.57", "S -0.65 1.50 -1.57", "S -2.22 -1.28 1.53", "S -2.22 -1.28 -1.53", "W 2.53 -0.39 0.00", "W 0.93 2.39 0.00", "W -3.75 -0.40 0.00", "W -2.22 -3.04 0.00", "W -2.22 2.37 0.00", "W 0.94 -3.10 0.00", "S 2.47 1.43 1.58", "S 2.47 1.43 -1.58"], "next_states_found": [{"higher_by_eV": {"HSE06": 0.23}, "net_spin_μB": 2, "structure": "One S lies 0.67 Å sideways from a site of W, with 4 S at 2.26 Å and 2 W at 2.58 Å. From it, that site's other neighbours are 2 S at 3.00 Å."}]}, {"charge": -1, "method": "HSE06", "net_spin_μB": 1, "structure": "One S lies 0.70 Å sideways from a site of W, with 4 S at 2.26 Å and 2 W at 2.57 Å. From it, that site's other neighbours are 2 S at 2.97 Å.", "largest_moments_μB": ["W 0.27", "W 0.26", "S 0.12", "S 0.12"], "Bader_charges_e": ["S +0.12"], "one_electron_levels_in_the_gap_eV": {"HSE06": ["0.07: up, filled, 57% on S, 43% on W", "0.44: up, filled, 65% on W, 35% on S", "0.97: up, filled, 53% on S, 47% on W", "2.41: up, empty, 54% on S, 46% on W", "0.12: down, filled, 61% on S, 39% on W", "0.30: down, filled, 92% on S, 8% on W", "0.73: down, filled, 65% on W, 35% on S", "1.75: down, empty, 52% on S, 48% on W", "2.41: down, empty, 54% on S, 46% on W"], "r²SCAN+rVV10 with spin–orbit coupling": ["0.17: filled", "0.29: filled", "0.49: filled", "0.79: filled", "1.18: empty"]}, "charge_correction_eV": 0.82, "nearest_atoms": ["S 0.00 0.00 0.00", "S 0.98 -1.29 1.58", "S 0.98 -1.29 -1.58", "S -0.63 1.49 1.58", "S -0.63 1.49 -1.58", "S -2.19 -1.26 1.56", "S -2.19 -1.26 -1.56", "W 2.54 -0.38 0.00", "W 0.94 2.39 0.00", "W -3.71 -0.37 0.00", "W -2.18 -3.03 0.00", "W -2.19 2.38 0.00", "W 0.96 -3.09 0.00", "S 2.49 1.44 1.58", "S 2.49 1.44 -1.58"]}, {"charge": -2, "method": "HSE06", "net_spin_μB": 0, "structure": "One S lies 0.66 Å sideways from a site of W, with 4 S at 2.25 Å and 2 W at 2.58 Å. From it, that site's other neighbours are 2 S at 2.96 Å.", "Bader_charges_e": ["S +0.14"], "one_electron_levels_in_the_gap_eV": {"HSE06": ["0.27: filled, 68% on S, 32% on W", "0.42: filled, 92% on S, 8% on W", "0.76: filled, 64% on W, 36% on S", "1.38: filled, 53% on S, 47% on W"], "r²SCAN+rVV10 with spin–orbit coupling": ["0.05 (×2): filled", "0.32 (×2): filled", "0.58 (×2): filled", "1.15 (×2): filled"]}, "charge_correction_eV": 3.3, "nearest_atoms": ["S 0.00 0.00 0.00", "S 0.99 -1.26 1.58", "S -0.60 1.49 1.58", "S 0.99 -1.27 -1.58", "S -0.60 1.49 -1.58", "S -2.16 -1.24 -1.60", "S -2.16 -1.24 1.60", "W 2.56 -0.37 0.00", "W 0.96 2.40 0.00", "W -3.67 -0.33 0.00", "W -2.12 -3.01 0.00", "W -2.16 2.40 0.00", "W 1.00 -3.07 0.00", "S 2.51 1.45 1.58", "S 2.51 1.45 -1.58"], "next_states_found": [{"higher_by_eV": {"HSE06": 0.29}, "net_spin_μB": 0, "structure": "One S lies 0.20 Å along the normal and 0.74 Å sideways from a site of W, with 2 S at 2.08 and 2.44 Å and 2 W at 2.49 Å. From it, that site's other neighbours are 4 S at 2.67 (×2) and 2.86 (×2) Å."}]}], "lowest_neutral_shapes_of_the_search": [{"method": "r²SCAN+rVV10, roughly, in the small cell", "above_the_lowest_eV": 0.0, "net_spin_μB": 0, "structure": "One S lies 0.72 Å sideways from a site of W, with 4 S at 2.28 Å and 2 W at 2.58 Å. From it, that site's other neighbours are 2 S at 2.99 Å."}, {"method": "r²SCAN+rVV10, roughly, in the small cell", "above_the_lowest_eV": 0.76, "net_spin_μB": 0, "structure": "One S lies 0.71 Å sideways from a site of W, with 2 S at 2.17 Å and 2 W at 2.51 and 2.55 Å. From it, that site's other neighbours are 4 S at 2.78 (×2) and 2.80 (×2) Å."}], "run_times": ["r²SCAN+rVV10 single point in our DFT code (48 atoms): 15 s on 4 vCPUs (AMD EPYC).", "r²SCAN+rVV10 rough relaxations of the search, up to eight in turn, in our DFT code, 14 runs (48 atoms): 19 to 1,109 s each on 4 vCPUs (AMD EPYC, Intel Xeon).", "relaxations with a learned potential, and not DFT (48 atoms): 11 s on one shared H100.", "relaxations with the learned potential PET-MAD, and not DFT (48 atoms): 85 s on 16 vCPUs (Intel Xeon).", "r²SCAN+rVV10 single point in our DFT code, 7 runs (108 atoms): 39 to 166 s each on 16 vCPUs (AMD EPYC, AMD EPYC 9755, Intel Xeon).", "r²SCAN+rVV10 relaxation in our DFT code, 8 runs (108 atoms): 51 to 134 s each on 16 vCPUs (AMD EPYC, AMD EPYC 9755, Intel Xeon, Intel Xeon 6975P-C, Intel Xeon Platinum 8488C).", "HSE06 single point in our DFT code (108 atoms): 9 s on one H200.", "HSE06 relaxation in our DFT code, 7 runs (108 atoms): 128 to 664 s each on 16 vCPUs (AMD EPYC, AMD EPYC 9755, Intel Xeon).", "HSE06 relaxation in our DFT code (108 atoms): 11 s on one H100.", "HSE06 search for a lower electronic state in our DFT code, 5 runs (108 atoms): 26 to 43 s each on one H100.", "r²SCAN+rVV10 search for a lower electronic state in our DFT code, 5 runs (108 atoms): 387 to 619 s each on 16 vCPUs (Intel Xeon).", "screened hybrid single point in our DFT code (108 atoms): 482 s on 16 vCPUs (AMD EPYC).", "screened hybrid single point with a search for a lower electronic state in our DFT code, 4 runs (108 atoms): 33 to 68 s each on one H100.", "rev-vdW-DF2 single point in our DFT code (108 atoms): 51 s on 16 vCPUs (AMD EPYC 9755).", "rev-vdW-DF2 relaxation with a search for a lower electronic state in our DFT code, 5 runs (108 atoms): 45 to 275 s each on 16 vCPUs (AMD EPYC, AMD EPYC 9755, Intel Xeon).", "r²SCAN+rVV10 spin–orbit single point in our DFT code (108 atoms): 10 s on one H100.", "r²SCAN+rVV10 spin–orbit single point with a search for a lower electronic state in our DFT code, 3 runs (108 atoms): 15 to 28 s each on one H100.", "screened hybrid single point with a search for a lower electronic state in our DFT code (108 atoms): 4,073 s on 32 vCPUs (Intel Xeon).", "r²SCAN+rVV10 spin–orbit single point with a search for a lower electronic state in our DFT code, 2 runs (108 atoms): 106 to 1,109 s each on 32 vCPUs (AMD EPYC, Intel Xeon)."]}